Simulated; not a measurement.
{"formula": "Fe3Ir2Pd", "space_group": "P4/mmm", "property": "altermagnetism and spin splitting", "method": {"name": "r²SCAN", "program": "dft", "known_error": "Its classing of a given order agreed with a second analysis for all 137 antiferromagnets in our tests, so it is as sure as the calculated order and structure."}, "notes": ["The values leave out spin–orbit coupling.", "The remaining notes are on the crystal's structure and ground state.", "r²SCAN puts the magnetic metals Cr, Fe and Co too low in energy beside many of their compounds, so one that has been made can seem unstable, most of all where that element is among its competing phases.", "r²SCAN can give a metal moments that are too large, or that the real one lacks, and can choose the wrong order."], "values": {"is_altermagnet": false, "largest_spin_moment_within_a_sphere_μB": 3.3}, "structure": {"cell": {"a": 2.803, "c": 10.303}, "sites": [["Fe", "1a", 0, 0, 0], ["Fe", "2g", 0, 0, 0.3255], ["Ir", "2h", 0.5, 0.5, 0.166], ["Pd", "1d", 0.5, 0.5, 0.5]], "relaxed_in": "r²SCAN", "starting_structure": "a calculated one from the Alexandria database"}, "ground_state": {"method": "r²SCAN", "program": "dft", "energy_above_hull_meV_per_atom": 2, "magnetic_order": "antiferromagnetic"}, "notes_on_the_results": {"notes": ["In the calculated order, spins are opposed in all of the Fe1–Fe1 pairs at 2.80 Å and in all of the Fe2–Fe2 pairs at 2.80 Å. An element's sites are numbered as they come in the structure. The real crystal's pattern can be another.", "It isn't an altermagnet, since a translation takes one spin's atoms to the other's, which makes the two spins' bands the same at every k-point. None of the orders that were searched is one."]}}